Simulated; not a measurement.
{"formula": "Rh2SbAs", "space_group": "Pmc2_1", "property": "Bader charges", "method": {"name": "r²SCAN, with Bader's analysis of the density", "program": "our DFT code", "known_error": "In our tests on over 100 crystals, our DFT code's and VASP's mean charges of an element differed by 0.01 e in the median, and by about 0.3 e at most, in perchlorates, where our DFT code's match a calculation with all the electrons."}, "notes": ["Sites are numbered by element in the order of the structure's list, and are given only where an element's atoms differ by 0.05 e or more.", "A Bader charge is not an oxidation state: in a salt it's usually smaller, and in an alloy it also counts how the atoms share the space.", "Our own script averages the atoms' charges, and gives any maximum of the density on a bond between two like atoms of a non-metal or metalloid to those atoms.", "Electrons between the atoms, as in an electride, count as an atom's unless the density has a maximum there.", "The values leave out spin–orbit coupling."], "structure": {"cell": {"a": 3.715, "b": 6.42, "c": 5.806}, "sites": [["Rh", "2a", 0, 0.0427, 0], ["Rh", "2b", 0.5, 0.4202, 0.015], ["Sb", "2a", 0, 0.3389, 0.689], ["As", "2b", 0.5, 0.1466, 0.2879]], "relaxed_in": "r²SCAN", "starting_structure": "a calculated one from the Open Quantum Materials Database"}, "values": {"mean_charges_e": {"Rh": -0.29, "Sb": 0.53, "As": 0.05}, "charges_of_unlike_sites_e": {"Rh1": -0.21, "Rh2": -0.37}, "mean_basin_volumes_Å3": {"Rh": 16.7, "Sb": 19.0, "As": 16.9}}, "ground_state": {"method": "r²SCAN", "program": "our DFT code", "energy_above_hull_meV_per_atom": 42, "magnetic_order": "none"}, "notes_on_the_results": {"notes": ["The remaining notes are on the crystal's structure and ground state.", "Another structure of this formula, one from Alexandria in space group P2_1/c, lies 11 meV per atom below the crystal."]}, "run_times": {"this_property": ["Our DFT code, r²SCAN single point with Bader charges (8 atoms, 616 k-points): 89 s on 4 vCPUs (Intel Xeon)."]}}